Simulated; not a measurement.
{"formula": "TiTaSe4", "space_group": "P2/m", "property": "one free layer's structure and bands, and the energy to peel it off the crystal", "method": {"name": "r²SCAN+rVV10", "program": "dft", "known_error": "In our tests its exfoliation energies lay within the wide scatter of measurements for three crystals and 35% under the one measurement for a fourth, and of gapless layers only graphene has been compared, whose work function it put 0.3 eV too low."}, "notes": ["The layer's values leave out spin–orbit coupling.", "The shortest contact between the crystal's layers is Se–Se.", "The layer was relaxed with about 14 Å of vacuum between its images, keeping its symmetry, and wasn't tested for distortions or unstable vibrations. Its cell is converged to about 0.3% by its stress, with any steps made between relaxations in fixed cells.", "The space group and the ground state are the bulk crystal's, as are the sizes of the errors in the later notes, though their warnings about the method hold for the layer too."], "caution": "Some of these results are doubtful; see the notes after them.", "values": {"exfoliation_energy_meV_per_Å2": 20.6, "exfoliation_energy_meV_per_atom": 73, "exfoliation_energy_from_a_better_stacking_meV_per_Å2": 22.7, "layer_band_gap_eV": 0.0, "layer_states_at_fermi_level_per_eV_per_atom": 0.37, "layer_work_function_eV": 5.07, "layer_magnetic_order": "none", "layer_thickness_between_outermost_nuclei_Å": 3.19, "layer_strain_when_freed_percent": 0.0, "layer_spacing_in_the_crystal_Å": 6.36, "shortest_contact_between_layers_Å": 3.76}, "structure": {"free_layer": {"layer_group_in_its_standard_setting": "p2/m11", "cell": {"a": 3.512, "b": 6.097, "gamma": 90.0}, "columns": ["element", "x", "y", "height_Å"], "atoms": [["Ti", 0.0, 0.0, 0.0], ["Ta", 0.5, 0.5, 0.0], ["Se", 0.0, 0.3301, -1.593], ["Se", 0.5, 0.8352, -1.563], ["Se", 0.5, 0.1648, 1.563], ["Se", 0.0, 0.6699, 1.593]], "relaxed_in": "r²SCAN+rVV10"}, "bulk_crystal": {"cell": {"a": 6.097, "b": 3.512, "c": 6.664, "beta": 107.49}, "sites": [["Ti", "1a", 0, 0, 0], ["Ta", "1e", 0.5, 0.5, 0], ["Se", "2m", 0.248, 0, 0.7494], ["Se", "2n", 0.2458, 0.5, 0.2462]], "relaxed_in": "r²SCAN+rVV10", "starting_structure": "a calculated one from the Alexandria database"}}, "ground_state": {"method": "r²SCAN+rVV10", "program": "dft", "energy_above_hull_meV_per_atom": 10, "magnetic_order": "none"}, "notes_on_the_results": {"notes": ["By an estimate from runs of rigid layers, the crystal would gain 2.1 meV/Å² by sliding its layers to another stacking.", "The remaining notes are on the crystal's structure and ground state.", "Another structure of this formula, one from the Materials Project in space group P2/m too but with its atoms arranged differently, lies 8 meV per atom below the crystal."]}, "run_times": {"this_property": ["r²SCAN+rVV10 single point, 11 runs (6 atoms): from 13 s to 31 s (both of those: 1,584 k-points) on 16 vCPUs (AMD EPYC), summing to 3.6 min.", "r²SCAN+rVV10 single point, 2 runs (6 atoms, 144 k-points, cell with vacuum): 18 to 24 s each on 4 vCPUs (AMD EPYC).", "r²SCAN+rVV10 relaxation in a fixed cell, 3 runs (6 atoms, 144 k-points, cell with vacuum, 4 steps): 9 to 13 s each on 16 vCPUs (AMD EPYC), summing to 33 s.", "r²SCAN+rVV10 single point with band energies (6 atoms, 144 k-points, bands at 182 k-points, cell with vacuum): 12 s on 16 vCPUs (AMD EPYC).", "Together these used 73 vCPU-minutes."]}}